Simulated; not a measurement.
{"formula": "Sc5Hf5Si6", "space_group": "Amm2", "property": "relaxed structure and formation energy", "method": {"name": "r²SCAN", "program": "dft", "known_error": "On alloys and other crystals with few anions or none in our tests, it missed measured formation enthalpies by 0.05 eV per atom and volumes by 1.5% on average. Its competing phases and elements may have used any of our builds. Put on one zero, their energies agreed within 0.13 meV per atom in nine of ten, but about one magnetic run in fifty ended in another state."}, "notes": ["A learned potential took the relaxation's first steps, and DFT finished it. No distortion of lower symmetry was looked for, except any that an order of spins or orbitals brings, so the crystal may be unstable against one.", "The values with spin–orbit coupling rest on a further run, with no atom moved. All the others leave it out.", "The hull is built from a list of measured and predicted phases of these elements, in the same method. Most of those were relaxed by a learned potential and then loosely by DFT, which in a few left the potential's cell as it was.", "In our tests the cohesive energies of 22 transition metals missed by 0.4 eV per atom on average, and a compound carries its elements' errors in proportion.", "The states at the Fermi level are averaged over about 0.1 eV.", "A label such as Sc1 counts that element's sites, in the structure's order.", "The formation energy is relative to hcp Sc (ferromagnetic in r²SCAN, unlike the real metal; the moments lower that metal by about 40 meV per Sc atom), hcp Hf and diamond Si.", "Our list of phases has no other structure of this formula, so none was compared.", "The relaxed crystal is itself among the listed phases, one from the Materials Project."], "values": {"formation_energy_eV_per_atom": -0.765, "energy_above_hull_meV_per_atom": 52, "cohesive_energy_eV_per_atom": 5.76, "band_gap_eV": 0.0, "states_at_fermi_level_per_eV_per_atom": 0.72, "unenhanced_sommerfeld_coefficient_mJ_per_K2_per_mol_of_atoms": 1.7, "density_g_per_cm3": 7.02, "volume_Å3_per_atom": 19.02, "magnetic_order": "none", "formation_energy_with_spin_orbit_eV_per_atom": -0.765, "band_gap_with_spin_orbit_eV": 0.0, "states_at_fermi_level_with_spin_orbit_per_eV_per_atom": 0.72, "dimensions_of_bonding": 3, "is_polar": true, "nearest_neighbours_Å": {"Sc–Si": 2.7, "Hf–Si": 2.71}, "neighbours": {"Sc1": "5 Si (2 at 2.73, 1 at 2.84 and 2 at 3.07 Å), 4 Hf at 3.34 Å and 6 Sc (2 at 3.35 and 4 at 3.43 Å)", "Sc2": "5 Si at 2.71 to 3.06 Å, 6 Hf (2 at 3.34, 2 at 3.36 and 2 at 3.43 Å) and 4 Sc (2 at 3.35 and 2 at 3.42 Å)", "Sc3": "5 Si at 2.70 to 3.07 Å, 5 Sc (1 at 3.34, 2 at 3.42 and 2 at 3.43 Å) and 5 Hf (3 at 3.35 and 2 at 3.36 Å)", "Hf1": "5 Si (2 at 2.71, 1 at 2.80 and 2 at 3.06 Å), 4 Hf at 3.32 Å and 6 Sc (2 at 3.35 and 4 at 3.43 Å)", "Hf2": "6 Si (4 at 2.80, 1 at 2.81 and 1 at 2.82 Å), 3 Hf (1 at 2.83, 1 at 2.84 and 1 at 3.32 Å) and 5 Sc (2 at 3.34, 1 at 3.35 and 2 at 3.36 Å)", "Si1": "3 Sc (2 at 2.71 and 1 at 2.84 Å) and 6 Hf (4 at 2.80 and 2 at 3.06 Å)", "Si2": "4 Sc (2 at 2.73 and 2 at 3.07 Å) and 5 Hf at 2.80 Å", "Si3": "5 Sc (2 at 2.73, 1 at 2.83 and 2 at 3.07 Å) and 4 Hf (2 at 2.80 and 2 at 2.81 Å)", "Si4": "4 Sc (1 at 2.70, 1 at 2.86 and 2 at 3.06 Å) and 5 Hf (1 at 2.71, 2 at 2.80 and 2 at 2.82 Å)"}, "shortest_distances_of_other_pairs_Å": {"Si–Si": 3.28}, "lowest_mixture_of_other_formulas": [{"formula": "Sc5Si3", "space_group": "P6_3/mcm", "share_of_atoms": 0.5, "formation_energy_eV_per_atom": -0.81, "structure_is_from": "the Materials Project"}, {"formula": "Hf3Si2", "space_group": "P4/mbm", "share_of_atoms": 0.312, "formation_energy_eV_per_atom": -0.843, "structure_is_from": "the Materials Project"}, {"formula": "Hf2Si", "space_group": "I4/mcm", "share_of_atoms": 0.188, "formation_energy_eV_per_atom": -0.789, "structure_is_from": "the Materials Project"}], "energy_above_that_mixture_meV_per_atom": 52}, "structure": {"cell": {"a": 5.662, "b": 13.656, "c": 7.871}, "sites": [["Sc", "2a", 0, 0, 0], ["Sc", "4d", 0, 0.1225, 0.3688], ["Sc", "4e", 0.5, 0.1223, 0.1245], ["Hf", "2b", 0.5, 0, 0.4939], ["Hf", "8f", 0.2505, 0.1661, 0.7448], ["Si", "2a", 0, 0, 0.6398], ["Si", "2b", 0.5, 0, 0.8501], ["Si", "4d", 0, 0.1979, 0.0481], ["Si", "4e", 0.5, 0.1966, 0.443]], "relaxed_in": "r²SCAN", "before_relaxation": {"source": "a calculated one from the Materials Project", "space_group": "Amm2", "cell": {"a": 5.692, "b": 13.706, "c": 7.881}, "sites": [["Sc", "2a", 0, 0, 0], ["Sc", "4d", 0, 0.1224, 0.3679], ["Sc", "4e", 0.5, 0.1221, 0.1231], ["Hf", "2b", 0.5, 0, 0.4922], ["Hf", "8f", 0.2505, 0.1662, 0.7438], ["Si", "2a", 0, 0, 0.6396], ["Si", "2b", 0.5, 0, 0.8482], ["Si", "4d", 0, 0.1981, 0.0467], ["Si", "4e", 0.5, 0.1972, 0.4424]]}}, "notes_on_the_results": {"notes": ["No lower state came from starting with parallel or opposed spins."]}, "run_times": {"relaxation_and_ground_state": ["The learned potential PET-MAD, first guess at the structure, which DFT may not use (16 atoms): 11 s on 4 vCPUs (AMD EPYC).", "r²SCAN single point, 4 runs (16 atoms, spin-polarised): from 4 s to 5 s (both of those: 120 k-points, light settings) on one H100 GPU, summing to 16 s.", "r²SCAN single point, 4 runs (16 atoms, light settings): from 27 s (144 k-points) to 76 s (120 k-points, spin-polarised) on 4 vCPUs (Intel Xeon), summing to 3.1 min.", "r²SCAN single point, 4 runs: from 21 s (16 atoms, 120 k-points, spin-polarised, light settings) to 52 s (32 atoms, 72 k-points, spin-polarised, light settings) on 16 vCPUs, summing to 2.5 min.", "r²SCAN relaxation (16 atoms, 120 k-points, 5 steps): 81 s on 4 vCPUs (Intel Xeon Platinum 8259CL).", "r²SCAN single point with band energies (16 atoms, 175 k-points, bands at 147 k-points): 30 s on 16 vCPUs (AMD EPYC).", "r²SCAN single point with density of states (16 atoms, 75 k-points, 600-point k-mesh for the density of states): 2.0 min on 4 vCPUs (Intel Xeon Platinum 8259CL).", "r²SCAN+SOC single point with density of states (16 atoms, 75 k-points, 600-point k-mesh for the density of states): 74 s on 16 vCPUs (AMD EPYC).", "Together these used 93 vCPU-minutes and 16 s of an H100."]}}